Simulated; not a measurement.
{"material": "amorphous SiO₂/largely crystalline HfO₂ with an oxide layer of 75% Y and 25% Mg", "family": "dipole layers between amorphous silica and largely crystalline hafnia", "design": {"dopant": "Mg", "codopant": "Y", "share": 75}, "added_cations_1e14_per_cm2": {"Mg": 1.81, "Y": 5.44}, "method": "Learned potentials made this structure. NEP89 quenched the two films, and PET-MAD relaxed them, and then, with every mass set to 25 u, melted the middle of the stack at 5000 K, held it at 3200 K for 4.5 ps, cooled it to 1400 K in 9 ps and then to 100 K, and relaxed it. r²SCAN at 500 eV (PAW, Γ point, dipole correction) then relaxed it for up to 12 steps, towards 0.12 eV/Å. Atoms tagged 0 stayed where the potentials put them, and those tagged 2 moved as one body. The undoped stacks' and crystalline oxides' values were calculated beforehand in the DFT code, with the same PAW files. A threshold shift is the vacuum step of a blank, which is the same stack with a layer of HfO₂, less this stack's.", "check_against_measurements": "This method missed its check: for six elements, differences between mean shifts were 0.32 V off, where 0.25 was allowed and predicting no change gives 0.44. That supports a large change's direction, and not its size. The other quantities are unchecked. Measured with Y alone, in other stacks: −0.14 V for 0.1 nm of its oxide, and −0.22 V for 0.7 nm (Zheng et al., IEEE Transactions on Electron Devices, 2022).", "limits": "There is no silicon channel, gate metal or fixed charge, and the layer was put at the interface by hand. The potentials have no explicit long-range electrostatics. PET-MAD's energies favour large dipoles more than r²SCAN's do, so it probably exaggerates differences between layers. The slab's free faces can set its gap. The melt's height is fixed by an assumed volume for each oxide, which the added thickness mostly repeats.", "note": "This is one small glass. Its step scatters from glass to glass by 0.6 to 1.2 V, depending on the layer, so only the mean of many is a prediction. A state's shares are as the DFT code divides it among the atoms, and another division would give other shares.", "zero_of_the_shifts": "The blank only adds HfO₂ to HfO₂, which should shift nothing, yet its vacuum step lies 0.26 ± 0.05 V from that of the stack with no layer, for an unknown cause. So the zero of these shifts is unsure by about that much, and those from the blank were mostly more negative than the measured ones.", "threshold_shift_of_all_cells_V": {"mean": -0.417, "standard_error": 0.074, "cells": 127, "mean_from_the_stack_with_no_layer": -0.151}, "r2SCAN": {"vacuum_step_hafnia_less_silica_eV": -0.292, "slab_gap_eV": 3.954, "highest_filled_state_shares": {"O": 0.96, "Si": 0.0, "Hf": 0.04, "Y": 0.0, "Mg": 0.0}, "lowest_empty_state_shares": {"O": 0.54, "Si": 0.09, "Hf": 0.27, "Y": 0.09, "Mg": 0.0}, "threshold_shift_V": -1.279, "largest_force_left_eV_per_angstrom": 0.087, "dopants": {"Mg": {"effective_coordination_number": 4.13, "oxygen_bond_angstrom": 1.994, "share_of_its_oxygens_on_Si": 0.44, "share_of_its_oxygens_on_Hf": 0.67}, "Y": {"effective_coordination_number": 5.47, "oxygen_bond_angstrom": 2.293, "share_of_its_oxygens_on_Si": 0.38, "share_of_its_oxygens_on_Hf": 0.76}}, "Si_O_Si_bridges": 39, "oxygens_on_one_Si": 17, "O_O_bonds": 0}, "structure_from_the_learned_potentials": {"cell_angstrom": [10.5, 10.5, 29.0], "elements": "O Si Si O O Si Si O O Si O O O O O O Si Si O O O O O Si O O O O O Si O O Si Si Si O O O O O Si O Si O O Si O Si O O O O O O Si Si Si O Si O Si O O O O O Si Si Si O O O O O O O Hf O O Hf Hf O Hf O Hf O O Hf O O O Hf O O Hf O Hf O O Hf O O O O Hf O O O Hf Hf O O O Hf O Hf O Hf O O O Hf O Hf O Hf O O O Hf O O Hf O O Hf O Hf O O O Hf O O O Y O Y O Y O Y Mg O O Mg O Y O O Y O O", "tags": "0111011010010010000011001111000001011000110100110100011000110100110110001221211212112121121222211112112222122112222121112112211212111221221121221111111111111111111", "positions_angstrom": [[3.617, 1.126, 7.432], [1.437, 5.383, 11.551], [9.498, 0.342, 12.09], [8.99, 1.212, 10.646], [2.63, 7.328, 5.605], [7.045, 6.383, 11.982], [4.006, 9.858, 11.694], [6.095, 4.151, 5.842], [3.938, 0.723, 18.809], [1.507, 3.139, 6.228], [9.418, 0.23, 6.059], [1.756, 8.442, 9.876], [2.141, 4.634, 5.989], [0.182, 6.115, 6.051], [7.315, 4.846, 12.502], [10.441, 2.784, 5.896], [6.279, 2.517, 6.032], [1.749, 6.162, 6.381], [7.219, 9.412, 6.911], [8.988, 1.961, 7.982], [0.038, 1.203, 13.003], [1.232, 6.161, 15.491], [2.459, 2.173, 5.331], [8.832, 9.543, 7.012], [4.151, 2.616, 12.451], [4.32, 8.519, 10.906], [6.584, 7.296, 13.222], [2.219, 8.562, 14.715], [9.32, 8.074, 6.615], [2.61, 7.685, 8.701], [4.846, 8.746, 6.372], [6.202, 2.205, 7.631], [6.778, 5.261, 6.833], [2.532, 0.019, 18.475], [9.443, 6.507, 6.987], [0.76, 0.623, 9.498], [5.91, 2.816, 10.29], [1.699, 2.822, 7.823], [9.465, 6.393, 8.618], [7.808, 2.2, 5.581], [1.203, 9.842, 10.486], [5.82, 6.371, 10.865], [3.26, 8.761, 6.148], [0.295, 6.16, 10.807], [5.09, 1.649, 5.316], [9.194, 1.832, 6.357], [3.251, 1.891, 10.053], [0.986, 4.518, 15.35], [9.324, 9.931, 8.51], [8.334, 6.799, 11.066], [3.969, 6.852, 9.014], [2.619, 8.9, 7.626], [6.53, 4.688, 8.332], [1.402, 3.832, 11.489], [4.599, 2.027, 11.03], [3.077, 2.262, 8.459], [6.088, 8.315, 7.278], [6.265, 6.781, 6.788], [9.301, 5.832, 10.143], [2.441, 10.382, 11.451], [3.602, 1.123, 5.801], [5.067, 0.489, 11.196], [8.343, 5.433, 6.488], [1.749, 6.509, 7.989], [8.265, 10.286, 12.948], [10.388, 9.625, 11.404], [5.746, 3.326, 8.709], [9.637, 0.897, 9.142], [5.118, 7.492, 9.975], [5.972, 8.356, 8.911], [3.092, 10.142, 5.298], [4.138, 3.494, 8.559], [9.592, 2.943, 19.171], [0.29, 7.849, 21.678], [0.338, 9.6, 23.633], [0.86, 7.59, 18.097], [1.704, 9.599, 22.158], [7.471, 9.189, 15.639], [2.543, 1.158, 14.889], [6.953, 2.592, 22.177], [6.627, 7.438, 15.285], [5.542, 0.847, 21.688], [7.392, 0.928, 14.376], [1.648, 2.607, 20.076], [9.545, 4.343, 23.269], [8.704, 1.22, 15.908], [8.397, 9.596, 23.698], [7.974, 4.207, 19.505], [4.69, 5.245, 15.315], [8.064, 4.342, 21.89], [6.83, 0.671, 17.819], [6.953, 6.093, 22.176], [3.14, 9.597, 23.693], [8.399, 6.096, 23.698], [1.704, 2.598, 22.156], [6.206, 6.853, 17.324], [6.547, 7.751, 19.144], [7.837, 5.848, 15.203], [6.983, 4.203, 17.854], [6.956, 9.594, 22.172], [8.484, 8.14, 18.417], [2.65, 9.428, 17.183], [5.583, 2.592, 23.649], [5.537, 4.342, 21.69], [1.703, 6.099, 22.158], [2.819, 7.849, 21.874], [10.31, 9.72, 16.195], [8.068, 7.844, 21.885], [9.543, 7.845, 23.268], [5.088, 5.062, 17.271], [6.742, 2.981, 15.16], [5.539, 7.838, 21.69], [8.398, 2.592, 23.702], [9.545, 0.846, 23.267], [5.584, 6.091, 23.649], [10.077, 7.388, 19.562], [0.288, 4.348, 21.677], [5.798, 0.717, 19.546], [2.525, 6.212, 12.297], [1.352, 1.052, 17.944], [0.34, 2.598, 23.634], [0.099, 1.316, 19.64], [6.885, 9.632, 20.086], [4.286, 4.346, 23.27], [5.582, 9.595, 23.639], [8.089, 4.162, 14.266], [4.786, 8.542, 18.999], [2.821, 0.846, 21.872], [4.726, 3.092, 17.004], [4.286, 7.845, 23.27], [7.0, 6.01, 20.05], [5.407, 0.744, 14.965], [8.455, 10.016, 17.251], [2.817, 4.351, 21.874], [0.339, 6.096, 23.635], [3.83, 9.905, 15.125], [0.292, 0.852, 21.676], [4.288, 0.845, 23.269], [10.111, 4.011, 14.597], [9.57, 5.563, 19.221], [8.07, 0.845, 21.882], [1.051, 8.246, 16.228], [3.141, 2.598, 23.685], [3.14, 6.099, 23.69], [9.495, 10.436, 18.88], [4.378, 2.898, 14.92], [4.135, 9.612, 13.232], [0.513, 1.448, 15.894], [1.88, 9.732, 19.79], [1.102, 4.374, 18.999], [2.224, 3.933, 14.412], [2.965, 7.556, 19.148], [6.632, 2.453, 17.036], [6.834, 2.486, 20.03], [7.93, 2.368, 13.06], [7.888, 3.124, 11.267], [0.962, 3.703, 16.766], [3.264, 6.604, 14.303], [8.918, 4.307, 10.221], [3.469, 5.622, 18.242], [1.912, 2.194, 12.747], [1.447, 6.258, 20.116], [4.686, 8.07, 15.343]]}, "structure_after_r2SCAN": {"cell_angstrom": [10.5, 10.5, 29.0], "elements": "O Si Si O O Si Si O O Si O O O O O O Si Si O O O O O Si O O O O O Si O O Si Si Si O O O O O Si O Si O O Si O Si O O O O O O Si Si Si O Si O Si O O O O O Si Si Si O O O O O O O Hf O O Hf Hf O Hf O Hf O O Hf O O O Hf O O Hf O Hf O O Hf O O O O Hf O O O Hf Hf O O O Hf O Hf O Hf O O O Hf O Hf O Hf O O O Hf O O Hf O O Hf O Hf O O O Hf O O O Y O Y O Y O Y Mg O O Mg O Y O O Y O O", "tags": "0111011010010010000011001111000001011000110100110100011000110100110110001221211212112121121222211112112222122112222121112112211212111221221121221111111111111111111", "positions_angstrom": [[3.617, 1.126, 7.432], [1.544, 5.189, 11.332], [9.502, 0.335, 12.081], [9.04, 1.205, 10.623], [2.63, 7.328, 5.605], [7.052, 6.224, 11.866], [4.09, 9.798, 11.577], [6.095, 4.151, 5.842], [3.91, 0.603, 18.352], [1.507, 3.139, 6.228], [9.418, 0.23, 6.059], [1.737, 8.402, 9.865], [2.141, 4.634, 5.989], [0.182, 6.115, 6.051], [7.299, 4.681, 12.358], [10.441, 2.784, 5.896], [6.279, 2.517, 6.032], [1.749, 6.162, 6.381], [7.219, 9.412, 6.911], [8.988, 1.961, 7.982], [0.089, 1.123, 13.027], [1.312, 6.027, 15.089], [2.459, 2.173, 5.331], [8.832, 9.543, 7.012], [4.274, 2.39, 12.384], [4.36, 8.352, 10.986], [6.487, 7.131, 13.058], [2.305, 8.45, 14.34], [9.32, 8.074, 6.615], [2.61, 7.685, 8.701], [4.846, 8.746, 6.372], [6.202, 2.205, 7.631], [6.778, 5.261, 6.833], [2.502, -0.119, 18.1], [9.443, 6.507, 6.987], [0.796, 0.599, 9.461], [5.953, 2.761, 10.245], [1.699, 2.822, 7.823], [9.465, 6.393, 8.618], [7.808, 2.2, 5.581], [1.216, 9.813, 10.457], [5.897, 6.23, 10.686], [3.26, 8.761, 6.148], [0.356, 6.044, 10.762], [5.09, 1.649, 5.316], [9.194, 1.832, 6.357], [3.261, 1.866, 10.034], [1.019, 4.393, 15.044], [9.324, 9.931, 8.51], [8.396, 6.691, 11.068], [3.969, 6.852, 9.014], [2.619, 8.9, 7.626], [6.53, 4.688, 8.332], [1.433, 3.646, 11.216], [4.676, 1.904, 10.923], [3.077, 2.262, 8.459], [6.088, 8.315, 7.278], [6.265, 6.781, 6.788], [9.352, 5.756, 10.113], [2.509, 10.309, 11.37], [3.602, 1.123, 5.801], [5.111, 0.351, 10.858], [8.343, 5.433, 6.488], [1.749, 6.509, 7.989], [8.277, 10.167, 12.854], [10.42, 9.632, 11.386], [5.746, 3.326, 8.709], [9.668, 0.893, 9.124], [5.151, 7.424, 9.949], [5.972, 8.356, 8.911], [3.092, 10.142, 5.298], [4.138, 3.494, 8.559], [9.544, 2.737, 18.772], [0.27, 7.682, 21.28], [0.319, 9.433, 23.234], [0.842, 7.437, 17.671], [1.684, 9.431, 21.76], [7.501, 9.12, 15.395], [2.598, 1.019, 14.668], [6.933, 2.424, 21.778], [6.672, 7.35, 15.106], [5.522, 0.679, 21.29], [7.371, 0.786, 14.293], [1.606, 2.4, 19.682], [9.525, 4.175, 22.87], [8.743, 1.116, 15.729], [8.377, 9.429, 23.3], [7.98, 4.077, 19.149], [4.628, 5.043, 15.092], [8.045, 4.174, 21.491], [6.928, 0.494, 17.553], [6.933, 5.925, 21.778], [3.12, 9.429, 23.294], [8.379, 5.928, 23.3], [1.684, 2.43, 21.757], [6.144, 6.723, 17.029], [6.499, 7.622, 18.846], [7.87, 5.756, 14.973], [7.043, 4.115, 17.488], [6.936, 9.426, 21.773], [8.394, 7.931, 18.011], [2.633, 9.256, 16.84], [5.563, 2.424, 23.25], [5.518, 4.174, 21.292], [1.683, 5.931, 21.759], [2.799, 7.682, 21.476], [10.315, 9.566, 15.828], [8.048, 7.676, 21.486], [9.523, 7.677, 22.87], [5.077, 4.912, 17.028], [6.726, 2.82, 14.959], [5.519, 7.67, 21.291], [8.378, 2.424, 23.303], [9.525, 0.678, 22.868], [5.564, 5.923, 23.25], [10.076, 7.311, 19.153], [0.268, 4.18, 21.278], [5.748, 0.526, 19.172], [2.736, 5.951, 11.979], [1.297, 0.871, 17.563], [0.32, 2.43, 23.235], [0.069, 1.141, 19.258], [6.911, 9.48, 19.716], [4.266, 4.178, 22.872], [5.563, 9.427, 23.241], [8.084, 4.02, 14.123], [4.774, 8.509, 18.652], [2.802, 0.679, 21.474], [4.746, 2.946, 16.866], [4.267, 7.678, 22.872], [6.926, 5.838, 19.674], [5.424, 0.625, 15.014], [8.543, 9.827, 17.028], [2.798, 4.183, 21.476], [0.319, 5.928, 23.236], [3.862, 9.801, 14.985], [0.273, 0.684, 21.278], [4.268, 0.677, 22.87], [10.1, 3.912, 14.366], [9.54, 5.457, 18.896], [8.05, 0.677, 21.483], [1.071, 8.107, 15.809], [3.121, 2.43, 23.286], [3.121, 5.932, 23.291], [9.684, 9.978, 18.676], [4.333, 2.712, 14.795], [4.357, 9.789, 13.103], [0.49, 1.344, 15.49], [1.922, 9.568, 19.418], [1.066, 4.237, 18.676], [2.193, 3.708, 14.102], [2.948, 7.453, 18.799], [6.64, 2.31, 16.852], [6.794, 2.325, 19.619], [8.029, 2.202, 12.932], [7.947, 3.026, 11.174], [1.013, 3.626, 16.479], [3.4, 6.501, 13.988], [8.961, 4.233, 10.13], [3.475, 5.516, 17.975], [2.003, 2.041, 12.513], [1.419, 6.144, 19.724], [4.728, 7.949, 15.075]]}, "run_times": ["melt and quench of 2 cells with the learned potential PET-MAD, 64 runs (163 atoms): 2,088 to 6,359 s each on 4 vCPUs (AMD EPYC, Intel Xeon).", "r²SCAN relaxation, 127 runs (163 atoms): 118 to 863 s each on 16 vCPUs (AMD EPYC, Intel Xeon).", "HSE06 single point, 4 runs (163 atoms): 732 to 803 s each on 16 vCPUs (AMD EPYC, Intel Xeon)."]}